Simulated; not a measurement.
{"formula": "CaLaTe2", "space_group": "P6_3/mmc", "property": "magnetic ground state among collinear orders", "method": {"name": "r²SCAN+rVV10", "program": "dft", "known_error": "On metals with no moment on V to Ni or in an f shell in our tests, it told rightly whether a magnet has a net moment or is an antiferromagnet in 4 of 7, gave moments to 7 of 18 that have no magnetic order, and made weak magnets' moments several times too large. Its competing phases and elements may have used any of our builds. Put on one zero, their energies agreed within 0.13 meV per atom in nine of ten, but about one magnetic run in fifty ended in another state."}, "notes": ["The moments are spins alone, and a site's is that within a sphere whose radius is about 0.4 of its atom's shortest bond.", "The values with spin–orbit coupling rest on a further run, with no atom moved and the spins started along c. All the others leave it out.", "r²SCAN+rVV10 can give a metal moments that are too large, or that the real one lacks, and can choose the wrong order."], "caution": "Some of these results are doubtful; see the notes after them.", "structure": {"cell": {"a": 4.413, "c": 15.61}, "sites": [["Ca", "2a", 0, 0, 0], ["La", "2c", "1/3", "2/3", 0.25], ["Te", "4f", "1/3", "2/3", 0.6177]], "relaxed_in": "r²SCAN+rVV10", "starting_structure": "a calculated one from the Alexandria database"}, "values": {"magnetic_order": "antiferromagnetic", "kind_of_order_is_decided_in_this_method": true, "net_moment_μB_per_formula_unit": 0.0, "site_moments_μB": {"La": [0.31, -0.31]}, "with_spin_orbit": {"sizes_of_spin_moments_μB": {"La": 0.31}}, "without_it_on_the_same_k_points": {"sizes_of_spin_moments_μB": {"La": 0.31}}, "list_of_orders": [{"order": "the ground state's order (spins opposed in all of the La–La pairs at 8.21 Å)", "energy_meV_per_magnetic_atom": -13.2}, {"order": "spins opposed in half of the La–La pairs at 8.21 Å", "energy_meV_per_magnetic_atom": -5.5}, {"order": "parallel spins", "energy_meV_per_magnetic_atom": 0}, {"order": "no moments", "energy_meV_per_magnetic_atom": 79}]}, "ground_state": {"method": "r²SCAN+rVV10", "program": "dft", "energy_above_hull_meV_per_atom": 44}, "notes_on_the_results": {"notes": ["By their coarse meshes of k-points, the list's energies can be several meV off.", "Spins are parallel out to 7.64 Å, and opposed in all of the La–La pairs at 8.21 Å and in none at 8.83 Å. The spins form alternating (001) layers, 7.8 Å apart.", "This is the lowest state found from seven collinear starts. The list's distances and energies, per La, are from rougher runs with fewer k-points, on the structure relaxed from parallel spins. With the full k-points, and relaxed only where that promised a gain, this state lies 12.2 meV per La below parallel spins. Relaxing this order promised next to no gain, so its structure is the one to which the parallel start relaxed.", "The ground state's bands, in r²SCAN+rVV10, touch or overlap only slightly, and that functional can close a real gap."]}}